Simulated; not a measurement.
{"formula": "Y3Au", "space_group": "Pnma", "property": "surface energy and work function", "of": {"face": "(1 0 0)", "termination": "2 Y, with Au at 0.55 Å beneath it as cut"}, "method": {"name": "r²SCAN on a slab", "program": "dft", "known_error": "In our r²SCAN tests on four faces of Fe and Ni, work functions were 0.25 to 1.0 eV too low, and Fe's mean surface energy matched measurement; other magnets' are untested."}, "notes": ["The slab was started in the crystal's magnetic order, and no other was tried at the face.", "The surface stress is rough: in our test on one face of a metal, it went from 0.8 to 1.9 N/m with the mesh and the thickness.", "The cut breaks 24.4 Y–Y (3.63 to 3.73 Å) and 9.2 Y–Au (2.92 to 2.98 Å) bonds per nm², for the two new faces together.", "The slab is bare and stoichiometric. A learned potential (PET-OMat) chose its cut and starting positions, from which r²SCAN relaxed it. A reconstruction may have been missed, and no other thickness was tried.", "The values leave out spin–orbit coupling."], "caution": "Some of these results are doubtful; see the notes after them.", "values": {"surface_energy_J_per_m2": 1.17, "work_function_eV": 2.86, "tensile_surface_stress_averaged_over_directions_N_per_m": 0.9, "outer_atoms_move_out_from_slab_middle_A": {"Y": -0.27}}, "structure": {"cell": {"a": 7.11, "b": 9.91, "c": 6.605}, "sites": [["Y", "4c", 0.021, 0.25, 0.1313], ["Y", "8d", 0.1834, 0.0596, 0.6836], ["Au", "4c", 0.3946, 0.25, 0.9485]], "relaxed_in": "r²SCAN", "starting_structure": "a calculated one from the Alexandria database", "slab": {"atoms": 32, "thickness_A": 14.2, "surface_cell": {"a": 6.6, "b": 9.91, "gamma": 90.0}}}, "ground_state": {"method": "r²SCAN", "program": "dft", "energy_above_hull_meV_per_atom": 23, "magnetic_order": "ferromagnetic"}, "notes_on_the_results": {"notes": ["Relaxing moves Au atoms by up to 1.1 Å, so the values are of a face that has rearranged, and may no longer end as it was cut.", "Another cut of this face gives 1.1 J/m².", "The remaining notes are on the crystal's structure and ground state.", "DFT often gives a metal weak moments that the real one lacks, so this one's may not be real."]}, "run_times": {"this_property": ["The learned potential PET-OMat, first guess at the structure, which DFT may not use (16 atoms): 8 s on 4 vCPUs (AMD EPYC).", "The learned potential PET-OMat, screening and relaxations of candidate slabs, 3 runs (at most 96 atoms): from 54 s (1 face) to 2.9 min (14 faces) on 16 vCPUs, summing to 5.1 min.", "r²SCAN relaxation in a fixed cell, 4 runs (32 atoms, spin-polarised, cell with vacuum): from 3.8 min to 5.9 min (both of those: 24 k-points, 6 steps) on 16 vCPUs, summing to 18 min.", "r²SCAN single point (32 atoms, 72 k-points, spin-polarised, cell with vacuum): 11 s on one H100 GPU.", "r²SCAN single point, 5 runs (spin-polarised): from 88 s (16 atoms, 540 k-points) to 6.8 min (32 atoms, 54 k-points, cell with vacuum) on 16 vCPUs, summing to 17 min.", "r²SCAN single point (16 atoms, 504 k-points, spin-polarised): 12 min on 4 vCPUs (Intel Xeon Platinum 8259CL).", "Together these used 12 vCPU-hours and 11 s of an H100.", "These runs were for 4 cuts of its faces together."]}}